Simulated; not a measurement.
{"formula": "ZnWO3F2", "space_group": "Cmcm", "property": "point defect", "of": {"defect": "W on Zn's site"}, "method": {"name": "r²SCAN supercell at one k-point, searched from several starting structures in PBEsol, relaxed in VASP, given its energies by single points in our DFT code, corrected for its size, and set against HSE06's band edges", "program": "VASP 6.6.1 for the supercells' structures, with our DFT code for their energies, our DFT code for the band edges and the permittivity, and pydefect 0.10.1 for the correction", "known_error": "This sort of defect wasn't checked systematically, but donors' levels deeper than 0.1 eV were 0.4 eV from measured ones on average, and anion vacancies' 0.6 eV; formation energies were 0.5 eV off for Schottky and Frenkel pairs, nearly all in halides, and a like calculation of neutral oxygen vacancies was 0.8 eV off. All those tests but the oxygen vacancies' had VASP's energies for the supercells, and not our DFT code's. The cells weren't relaxed again in our DFT code, which would usually change the energies only slightly. A capture's relaxation and emission peak are more sensitive to that."}, "notes": ["Charges from +4 to 0 were calculated, in a supercell of 70 atoms whose images lie 9.6 Å apart. There, at one mean-value k-point, away from Γ, VASP relaxed 25 defect structures with PBEsol, and then, with r²SCAN, the best at each charge that the defect held. A relaxation stops, often at its first step in the second functional, once it is predicted to gain under 4 meV more in the first or 8 meV in the second, and that gain is counted. One that runs out of steps may have up to 50 meV left. The size correction (after Kumagai and Oba) uses a static permittivity of 9 to 62 by axis.", "Each charge's spin was chosen at a k-point that splits degenerate levels, and in PBEsol unless another came close there, so a higher one may be the true one. Only the nearest neighbours are listed, so longer bonds may be left out. In such a compound of W, HSE06's gap may be too wide as well as too narrow, and the levels' depths err with it. The edges' error also passes into the formation energies of charged states, and of those with a shallow or localised carrier.", "The remaining notes are on the crystal's structure and ground state.", "In a wide-gap oxide of Ti, V, Nb, Ta, Mo or W, the gap in r²SCAN is typically 0 to 15% below the measured edge of absorption, by our tests."], "caution": "Some of these results are doubtful; see the notes after them.", "values": {"host_band_gap_eV": 5.04, "stable_charges": [4, 3, 2, 1, 0], "further_charges_may_be_stable": true, "transition_levels": [{"charges": "+4/+3", "above_valence_band_eV": 2.98, "below_conduction_band_eV": 2.06}, {"charges": "+3/+2", "above_valence_band_eV": 3.62, "below_conduction_band_eV": 1.42}, {"charges": "+2/+1", "above_valence_band_eV": 3.86, "below_conduction_band_eV": 1.18}, {"charges": "+1/0", "above_valence_band_eV": null, "below_conduction_band_eV": null}], "formation_energy_with_fermi_level_at_valence_band_top_eV": {"+4": -12.16, "+3": -9.18, "+2": -5.56, "+1": -1.7, "0": null}, "formation_energy_with_fermi_level_in_mid_gap_eV": -2.08, "growth_for_these_energies": {"favours_the_defect": "most", "chemical_potentials_from_elements_at_0_K_eV": {"W": -2.39, "Zn": -1.64}, "in_equilibrium_with": ["the phases into which the crystal would decompose, in its place", "solid ZnF₂ from the Materials Project", "solid WO₃ from the Materials Project", "solid W₉O₂₆ (structure by analogy)", "solid WO₂F₂ from the Materials Project"]}, "opposite_growth": {"chemical_potentials_from_elements_at_0_K_eV": {"W": -5.95, "Zn": -2.49}, "in_equilibrium_with": ["the phases into which the crystal would decompose, in its place", "O₂ gas at 1000 K and 1 bar", "solid WO₃ from the Materials Project", "solid ZnWO₄ from the Materials Project"], "adds_to_formation_energy_eV": 2.71}, "unpaired_electrons": {"+4": 0, "+3": 1, "+2": 2, "+1": 3}, "capture_of_a_carrier": {"charge_before": 3, "captures": "hole", "zero_phonon_line_eV": 2.98, "relaxation_energy_eV": 1.82, "mean_phonon_energy_meV": 52, "huang_rhys_factor": null, "classical_barrier_to_nonradiative_capture_eV": 0.19, "emission_peak_if_radiative_eV": 1.16, "emission_width_at_300_K_eV": 0.83}}, "structure": {"cell": {"a": 3.655, "b": 10.042, "c": 9.627}, "sites": [["Zn", "4a", 0, 0, 0], ["W", "4c", 0, 0.2686, 0.25], ["O", "4c", 0, 0.8136, 0.25], ["O", "8f", 0, 0.157, 0.11], ["F", "8f", 0, 0.4296, 0.1095]], "relaxed_in": "r²SCAN", "starting_structure": "a calculated one from the Open Quantum Materials Database"}, "ground_state": {"method": "r²SCAN", "program": "our DFT code", "energy_above_hull_meV_per_atom": 14, "magnetic_order": "none"}, "notes_on_the_results": {"notes": ["Aligned by the mean electrostatic potential, HSE06's valence-band top lies 0.82 eV below r²SCAN's, and its conduction-band bottom 0.42 eV above r²SCAN's, whose gap is 3.81 eV with the supercell's settings. These values leave out spin–orbit coupling, which narrows the ground state's gap by 0.03 eV. Unless it is said below, a deep level stays put while those edges move, so its depth changes by that edge's shift.", "The formation energies and levels are from single points in our DFT code with r²SCAN, at the same k-point, on the structures that VASP relaxed: the perfect cell's and the defect's at charges of +4, +3, +2, +1 and 0. The elements' energies are our DFT code's too, as the chemical potentials are. The structures, the spins, the orbitals that decide which states count, the band masses and the relaxation that follows a capture are VASP's. So are r²SCAN's own gap and band edges above, and the energy by which the perfect crystal traps a carrier, which therefore compares only roughly with the energies here.", "The level (+1/0) isn't given: a further electron may well be held like the one before it, but this method can't show how deeply. It isn't known whether the defect can turn negative.", "At a charge of +4, it has 3 O at 1.82 to 2.08 Å and 4 F at 1.95 to 2.00 Å, where Zn had 2 O at 1.90 Å and 4 F at 2.22 Å, and lies 0.4 Å off the site. At a charge of +3, with one unpaired electron and 83% of the atoms' spin on one W, it has 2 O at 1.84 Å and 4 F at 1.99 Å, where Zn had 2 O at 1.90 Å and 4 F at 2.22 Å. At a charge of +2, with two unpaired electrons and 64% of the atoms' spin on one W, it has 2 O at 1.88 Å and 4 F at 2.01 Å, where Zn had 2 O at 1.90 Å and 4 F at 2.22 Å. At a charge of +1, with three unpaired electrons and 65% of the atoms' spin on one W, it has 2 O at 1.94 Å and 4 F at 2.04 Å, where Zn had 2 O at 1.90 Å and 4 F at 2.22 Å.", "These energies put the crystal 14 meV per atom above its competing phases of other formulas, which is within the functional's error, so it is taken as level with them, which narrows the chemical potentials' range or fixes them.", "At a charge of +3 the defect can capture a hole from the valence-band top, which frees 2.98 eV. The atoms then move, by 8.4 amu^½ Å in mass-weighted distance, and give 1.82 eV to phonons, so the emission peaks at 1.16 eV. Of that relaxation, 0.58 eV is the correction for the cell's size, mostly for the ions' polarisation beyond it. The motion and its forces are only those within the cell. By the forces that set off that motion, the phonons' mean energy is 52 meV, and so the Huang–Rhys factor is 35. That makes the band 0.72 eV wide at half its height in the cold, and 0.83 eV at 300 K. The two states' parabolas cross 0.19 eV up, which is the classical barrier to capture without light. Any error in HSE06's gap passes into these energies. Stiff modes rule the phonons' mean energy, and far softer ones the atoms' motion, so that Huang–Rhys factor can't be trusted. This isn't the light of a transition within W's own d or f shells, which wasn't calculated. The hole is taken from its band's edge, though by this method it first traps itself in this crystal, by 1.04 eV, which would lower the zero-phonon line by as much. In our tests in GaN, this method's emission peaks were 0.15 to 0.9 eV too low.", "At a charge of 0 at least one starting structure didn't settle, or rearranged the whole cell, and is left out. Where W has a partly filled d or f shell, its levels are less sure, since r²SCAN misplaces such a shell.", "These further numbers aren't settled. By r²SCAN's own states, at +4, +3, +2, +1 and 0, (+1/0) lies 0.01 eV inside the conduction band. A carrier in a wide orbital is counted from its band edge there, and moves with it from r²SCAN to HSE06. The energy of so spread an electron depends on the cell. At its one k-point, the perfect crystal's lowest empty level lies 0.19 eV above the conduction-band bottom.", "These numbers aren't settled, and are only for information. With the Fermi level at the valence-band top, the formation energy came out at 3.30 eV or less at a charge of 0. A bound isn't a run's energy, but that of the next charge with a weakly bound carrier added.", "F₂ and O₂ are taken as no richer than at 1000 K and 1 bar, and all else is at 0 K. With the Fermi level less than 3.06 eV above the valence-band top its energy is below zero, so it would form until it had pushed the Fermi level back.", "The remaining notes are on the crystal's structure and ground state.", "The crystal's relaxation began in space group P2_1/m with 14 atoms in the primitive cell, and ended within 0.03 Å of the higher symmetry of space group Cmcm."]}, "run_times": {"this_property": ["Our DFT code, r²SCAN single point, 2 runs (14 atoms): 8 s (60 k-points) and 16 s (234 k-points) on 4 vCPUs (AMD EPYC).", "Our DFT code, HSE06 single point with band energies (14 atoms, 30 k-points, bands at 7 k-points): 61 s on 16 vCPUs (AMD EPYC).", "Our DFT code, r²SCAN single point with band energies (14 atoms, 108 k-points, bands at 4 k-points): 12 s on 4 vCPUs (AMD EPYC).", "Our DFT code, r²SCAN DFPT Γ-point phonons, permittivity and Born charges with their ground state (14 atoms, 60 k-points, further k-points of its own for the field's response): 36 s on 16 vCPUs (AMD EPYC).", "pydefect, finite-size charge corrections, 24 runs: 2 to 3 s each on 4 vCPUs, summing to 63 s.", "Our DFT code, r²SCAN single point, 6 runs (70 atoms, 1 k-point): from 16 s to 52 s (spin-polarised) on 4 vCPUs (Intel Xeon), summing to 4.0 min.", "Its runs, timed or not, include those on the perfect crystal, and any on an element, but not those behind its hull of competing phases."]}}